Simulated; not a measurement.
{"material": "La2CuGe6", "space_group": "Amm2 (38)", "method": "Plane-wave PAW DFT in our DFT code, on a perfect, fully ordered crystal, which may really be disordered, or stable only at another pressure or temperature. The main method, r²SCAN, relaxed it at 0 K within its space group, and searched its primitive cell for a lower electronic or magnetic state. Its Fermi surface is in r²SCAN, PBEsol, LAK (the meta-GGA of Lebeda, Aschebrock and Kümmel), HSE06 and r²SCAN with spin–orbit coupling, all from that structure and any moments, with no further search. Spin–orbit coupling is left out unless it's named. The interpolated bands were cut into sheets at a row of energies, for a thermal mean at 295 K, and Chambers's formula was summed over the electrons' semiclassical orbits on them, without magnetic breakdown. Except in any section on phonons, the scattering isn't calculated. Every state is assumed to have either the same mean free path λ or the same relaxation time, whose size then cancels from the weak-field Hall coefficient. In r²SCAN, PBEsol, LAK, HSE06 and r²SCAN with spin–orbit coupling the sheets are the program's coarser ones, since the run with the usual ones failed. The Hall tensors for assumed scattering in r²SCAN, PBEsol, LAK, HSE06 and r²SCAN with spin–orbit coupling, at 295 K, and any bands' parts of them, come instead from further runs, in which our own code summed the weak-field limit of Chambers's formula over the sheets' triangles, with no orbits. Those sheets were cut at the usual accuracy, though in PBEsol, HSE06 and r²SCAN with spin–orbit coupling without the program's optional refinement.", "definitions": "The Hall tensor R is that of E = (R B) × J, and is negative for electrons. Its mean is a third of its trace. The Hall density is 1/|eR|, from that mean, and counts the carriers only for a single round pocket. ρλ is the resistivity times an equal path, and its mean is that of the mean conductivity. The Hall mobility is the size of the mean R over the mean resistivity, so in an anisotropic metal it mixes directions. It's left out where the anisotropy is extreme, or puts it above the mobility for every choice of axes. The ballistic conductance is per area of the named plane. x lies along a, y in the plane of a and b, and z at right angles to both.", "tests": "Our tests, as shares of a Hall tensor's largest component (or of 0.5e-10 m³/C, if that is more), for assumed scattering: in the main method, finer meshes and sheets moved about 4,000 metals' tensors at 0 K by a median 0.3%, about one in 100 by over 10%, and the worst by 56%. Our own sum over the triangles stands in for the orbits where the usual sheets failed, where ρλ differs over tenfold between directions, or where the tensors at 0 and 295 K lie very far apart. In PBEsol, VASP with BoltzTraP2 repeated 131 cells of up to 8 atoms within a median 2.5% for equal paths and 5% for equal times, though a tenth were over about 20% off, and the worst 73%. The finer settings moved the mean transverse magnetoresistance at 100 T nm by a median 0.3% of itself and up to 20%, where it's over 0.001%. HSE06's k-mesh is twice as coarse as the others', and neither it nor the phonons' meshes were tested.", "lab_check": "Our Hall coefficients missed their lab check, which was fixed beforehand for equal paths. In 15 nonmagnetic compounds at room temperature, two of them silicides and none an aluminide, the main method's differed from the measured ones by a median 59%, with one sign wrong, and 5 of 14 elements' signs were wrong too. For equal times the compounds' differed by 57%, with no sign wrong. With the phonons' own scattering they differed by 39%, with no sign wrong, in the 14 that gave a value. Most of the measurements are of films or were read off figures, and three doubtful ones were left out. Other studies of three of our worst misses, which we looked for only afterwards, differ from those used by up to tenfold and lie nearer to ours, so these figures may overstate our errors up to twofold.", "doubts": ["Some of these results are doubtful; see the notes after them."], "with_the_phonons'_scattering": "Its phonons weren't calculated, so its stability is unchecked too.", "Hall_coefficient_at_295_K_for_assumed_scattering_1e-10_m3_C": {"r²SCAN": {"equal_mean_free_paths": {"field along a": 7.58, "field along b": 14.1, "field along c": 8.23, "mean": 9.95}, "equal_relaxation_times": {"field along a": 4.29, "field along b": 11.4, "field along c": 2.91, "mean": 6.19}}, "PBEsol": {"equal_mean_free_paths": {"field along a": 7.75, "field along b": 13.3, "field along c": 6.66, "mean": 9.22}, "equal_relaxation_times": {"field along a": 4.75, "field along b": 11.3, "field along c": 1.96, "mean": 6.0}}, "LAK": {"equal_mean_free_paths": {"field along a": 8.42, "field along b": 13.0, "field along c": 8.27, "mean": 9.88}, "equal_relaxation_times": {"field along a": 5.13, "field along b": 11.1, "field along c": 2.72, "mean": 6.31}}, "HSE06": {"equal_mean_free_paths": {"field along a": 8.65, "field along b": 14.3, "field along c": 8.51, "mean": 10.5}, "equal_relaxation_times": {"field along a": 5.59, "field along b": 11.4, "field along c": 3.06, "mean": 6.69}}, "r²SCAN with spin–orbit coupling": {"equal_mean_free_paths": {"field along a": 7.67, "field along b": 14.3, "field along c": 8.28, "mean": 10.1}, "equal_relaxation_times": {"field along a": 4.2, "field along b": 11.5, "field along c": 2.8, "mean": 6.15}}}, "its_mean_for_equal_paths": {"sign": "All 5 methods with a value have it positive, though they share that assumption.", "range_across_methods_1e-10_m3_C": 1.28, "as_percent_of_their_mean_size": 13.0}, "from_that_mean": {"r²SCAN": {"sign": "as of holes", "Hall_density_1e22_per_cm3": 0.627, "Hall_density_per_atom": 0.135, "Hall_mobility_for_each_nm_of_path_cm2_V_s": 3.89}, "PBEsol": {"sign": "as of holes", "Hall_density_1e22_per_cm3": 0.677, "Hall_density_per_atom": 0.145, "Hall_mobility_for_each_nm_of_path_cm2_V_s": 3.65}, "LAK": {"sign": "as of holes", "Hall_density_1e22_per_cm3": 0.632, "Hall_density_per_atom": 0.136, "Hall_mobility_for_each_nm_of_path_cm2_V_s": 3.74}, "HSE06": {"sign": "as of holes", "Hall_density_1e22_per_cm3": 0.596, "Hall_density_per_atom": 0.128, "Hall_mobility_for_each_nm_of_path_cm2_V_s": 3.96}, "r²SCAN with spin–orbit coupling": {"sign": "as of holes", "Hall_density_1e22_per_cm3": 0.619, "Hall_density_per_atom": 0.133, "Hall_mobility_for_each_nm_of_path_cm2_V_s": 3.92}}, "by_band_in_r²SCAN_for_equal_paths": {"about": "The bands near the Fermi level, upwards in energy, but for those with next to no part. Two that a screw axis sticks together on a face of the zone count as one.", "bands": [{"percent_of_the_conductivity": 32.9, "part_of_the_mean_Hall_coefficient_1e-10_m3_C": 12.9}, {"percent_of_the_conductivity": 66.4, "part_of_the_mean_Hall_coefficient_1e-10_m3_C": -1.96}, {"percent_of_the_conductivity": 0.7, "part_of_the_mean_Hall_coefficient_1e-10_m3_C": -1.04}]}, "magnetoresistance": {"about": "The rise of the resistivity in a field, in % and to no finer than 0.001, for equal paths. It depends only on the field times the path. A mean is over fields and currents along x, y and z. These values have no lab check.", "transverse_mean": {"r²SCAN": {"100 T nm": 3.8, "1000 T nm": 95.0}, "PBEsol": {"100 T nm": 3.7, "1000 T nm": 94.0}, "LAK": {"100 T nm": 3.7, "1000 T nm": 95.0}, "HSE06": {"100 T nm": 3.7, "1000 T nm": 94.0}, "r²SCAN with spin–orbit coupling": {"100 T nm": 3.7, "1000 T nm": 94.0}}, "longitudinal_mean": {"r²SCAN": {"100 T nm": 1.5, "1000 T nm": 19.0}, "PBEsol": {"100 T nm": 1.4, "1000 T nm": 18.0}, "LAK": {"100 T nm": 1.4, "1000 T nm": 19.0}, "HSE06": {"100 T nm": 1.4, "1000 T nm": 19.0}, "r²SCAN with spin–orbit coupling": {"100 T nm": 1.5, "1000 T nm": 19.0}}, "in_r²SCAN_at_100_T_nm": {"field along x": {"current along x": 1.8, "current along y": 2.7, "current along z": 3.4}, "field along y": {"current along x": 3.2, "current along y": 1.4, "current along z": 3.4}, "field along z": {"current along x": 5.6, "current along y": 4.3, "current along z": 1.2}}}, "Fermi_surface": {"r²SCAN": {"rho_lambda_1e-16_ohm_m2": {"along a": 22.3, "along b": 19.1, "along c": 49.7, "mean": 25.6}, "mean_speed_1e5_m_s": 6.97, "ballistic_conductance_1e15_S_m2": {"(001)": 0.18, "(100)": 0.327, "(010)": 0.358, "(110)": 0.323, "(101)": 0.324, "(011)": 0.355, "(111)": 0.321}}, "PBEsol": {"rho_lambda_1e-16_ohm_m2": {"along a": 21.6, "along b": 19.1, "along c": 49.9, "mean": 25.3}, "mean_speed_1e5_m_s": 6.56, "ballistic_conductance_1e15_S_m2": {"(001)": 0.182, "(100)": 0.334, "(010)": 0.361, "(110)": 0.329, "(101)": 0.331, "(011)": 0.357, "(111)": 0.327}}, "LAK": {"rho_lambda_1e-16_ohm_m2": {"along a": 23.1, "along b": 19.9, "along c": 49.8, "mean": 26.4}, "mean_speed_1e5_m_s": 7.09, "ballistic_conductance_1e15_S_m2": {"(001)": 0.179, "(100)": 0.316, "(010)": 0.346, "(110)": 0.311, "(101)": 0.314, "(011)": 0.343, "(111)": 0.309}}, "HSE06": {"rho_lambda_1e-16_ohm_m2": {"along a": 22.9, "along b": 20.2, "along c": 50.0, "mean": 26.5}, "mean_speed_1e5_m_s": 8.12, "ballistic_conductance_1e15_S_m2": {"(001)": 0.18, "(100)": 0.318, "(010)": 0.343, "(110)": 0.311, "(101)": 0.315, "(011)": 0.34, "(111)": 0.31}}, "r²SCAN with spin–orbit coupling": {"rho_lambda_1e-16_ohm_m2": {"along a": 22.5, "along b": 19.2, "along c": 49.9, "mean": 25.7}, "mean_speed_1e5_m_s": 6.94, "ballistic_conductance_1e15_S_m2": {"(001)": 0.18, "(100)": 0.325, "(010)": 0.357, "(110)": 0.321, "(101)": 0.322, "(011)": 0.353, "(111)": 0.32}}}, "at_0_K": {"Hall_coefficient_1e-10_m3_C": {"r²SCAN": {"equal_mean_free_paths": {"field along a": 12.7, "field along b": 15.7, "field along c": 8.89, "mean": 12.5}, "equal_relaxation_times": {"field along a": 6.2, "field along b": 12.2, "field along c": 3.13, "mean": 7.19}}}, "largest_change_of_a_component_with_finer_meshes_and_sheets_in_r²SCAN": {"equal_mean_free_paths": {"1e-10_m3_C": 0.086, "percent_of_the_largest_component": 0.5}, "equal_relaxation_times": {"1e-10_m3_C": 0.065, "percent_of_the_largest_component": 0.5}}}, "copper_calculated_likewise": {"Hall_coefficient_at_295_K_1e-10_m3_C": {"with_the_phonons'_scattering": {"r²SCAN": -0.399, "PBEsol": -0.389, "RPBE": -0.477}, "equal_mean_free_paths": {"r²SCAN": -0.357, "PBEsol": -0.358, "LAK": -0.35, "HSE06": -0.375}, "equal_relaxation_times": {"r²SCAN": -0.452, "PBEsol": -0.453, "LAK": -0.444, "HSE06": -0.472}}, "transverse_magnetoresistance_at_100_T_nm_percent": {"r²SCAN": 0.027, "PBEsol": 0.027, "LAK": 0.027, "HSE06": 0.028}}, "structure_in_r²SCAN": {"conventional_cell": {"lengths_A": [4.2436, 4.1099, 22.1865], "angles_deg": [90.0, 90.0, 90.0]}, "primitive_vectors_A": [[4.2436, 0.0, 0.0], [0.0, 2.0549, 11.0933], [0.0, -2.0549, 11.0933]], "fractional_sites": [["La", 0.0, 0.9998, 0.9998], ["La", 0.0, 0.3302, 0.3302], ["Cu", 0.5, 0.5569, 0.5569], ["Ge", 0.0, 0.6127, 0.6127], ["Ge", 0.0, 0.7233, 0.7233], ["Ge", 0.5, 0.1135, 0.1135], ["Ge", 0.5, 0.2244, 0.2244], ["Ge", 0.5, 0.4483, 0.4483], ["Ge", 0.5, 0.8819, 0.8819]]}, "notes_on_the_results": {"doubts": ["In r²SCAN its ρλ differs 2.6-fold between directions, so a polycrystal's Hall coefficient can lie far from this mean."]}, "run_times": ["r²SCAN relaxation of the crystal, with a search for lower electronic states, in our DFT code (9 atoms): 669 s on 32 vCPUs (Intel Xeon).", "r²SCAN Fermi sheets at 295 K, with their orbits in a magnetic field, in our DFT code, in which at least one calculation stopped for want of memory: 321 s on 16 vCPUs (Intel Xeon).", "r²SCAN Fermi sheets at 295 K, with their orbits in a magnetic field, in our DFT code (9 atoms): 64 s on 16 vCPUs (AMD EPYC).", "r²SCAN Fermi sheets at 0 K, with their orbits in a magnetic field, in our DFT code, 2 runs (9 atoms): 148 to 506 s each on 16 vCPUs (Intel Xeon).", "PBEsol Fermi sheets at 295 K, with their orbits in a magnetic field, in our DFT code, in which at least one calculation stopped for want of memory: 191 s on 16 vCPUs (AMD EPYC).", "PBEsol Fermi sheets at 295 K, with their orbits in a magnetic field, in our DFT code (9 atoms): 87 s on 16 vCPUs (AMD EPYC).", "LAK Fermi sheets at 295 K, with their orbits in a magnetic field, in our DFT code, in which at least one calculation stopped for want of memory: 475 s on 16 vCPUs (Intel Xeon).", "LAK Fermi sheets at 295 K, with their orbits in a magnetic field, in our DFT code (9 atoms): 165 s on 16 vCPUs (Intel Xeon).", "HSE06 Fermi sheets at 295 K, with their orbits in a magnetic field, in our DFT code, in which at least one calculation stopped for want of memory: 345 s on 16 vCPUs (AMD EPYC).", "HSE06 Fermi sheets at 295 K, with their orbits in a magnetic field, in our DFT code (9 atoms): 111 s on 16 vCPUs (AMD EPYC).", "r²SCAN with spin–orbit coupling Fermi sheets at 295 K, with their orbits in a magnetic field, in our DFT code, in which at least one calculation stopped for want of memory: 381 s on 16 vCPUs (AMD EPYC).", "r²SCAN with spin–orbit coupling Fermi sheets at 295 K, with their orbits in a magnetic field, in our DFT code (9 atoms): 252 s on 16 vCPUs (AMD EPYC).", "r²SCAN Fermi sheets at 295 K, for the sum over their triangles, in our DFT code (9 atoms): 1,363 s on 16 vCPUs (Intel Xeon).", "PBEsol Fermi sheets at 295 K, for the sum over their triangles, in our DFT code (9 atoms): 163 s on 16 vCPUs (AMD EPYC).", "LAK Fermi sheets at 295 K, for the sum over their triangles, in our DFT code, 2 runs (9 atoms): 175 to 599 s each on 16 vCPUs (AMD EPYC, Intel Xeon).", "HSE06 Fermi sheets at 295 K, for the sum over their triangles, in our DFT code (9 atoms): 597 s on 16 vCPUs (Intel Xeon).", "r²SCAN with spin–orbit coupling Fermi sheets at 295 K, for the sum over their triangles, in our DFT code, in which at least one calculation stopped for want of memory: 476 s on 16 vCPUs (AMD EPYC).", "r²SCAN with spin–orbit coupling Fermi sheets at 295 K, for the sum over their triangles, in our DFT code (9 atoms): 244 s on 32 vCPUs (AMD EPYC)."]}